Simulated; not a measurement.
{"material": "amorphous Ga₂Si₂O₇ on InGaAs₂", "family": "amorphous insulators on silicon, germanium and other cubic channels", "design": {"channel": "InGaAs2", "host": "Si", "guest": "Ga", "share": 0.5, "nitrogen": 0}, "what": "one periodic stack of amorphous Ga₂Si₂O₇ and InGaAs₂(001), with two interfaces", "formula": "Ga54In24As40O117Si30", "method": "A stack is periodic, with two abrupt interfaces on InGaAs₂(001), and has no native oxide, interlayer, hydrogen or fixed charge. Both of the channel's faces end in Ga and In. The insulator has just enough extra anions to take the electrons of the faces' cut bonds. The channel is an unstrained, ordered cell of eight atoms, and not a random alloy. The insulator was melted and quenched between the faces by the learned potential PET-MAD, with every mass set to 25 u, under restraints that keep the channel whole, its back bonds free of anions, the anions apart and the film unpolarised. Then r²SCAN relaxed it for up to about eight steps at one k-point, with the channel's inner planes held, and lined up the two sides by the potentials at their atoms. The insulator's edges are medians over 6 cells of the glass alone, which PET-MAD quenched and r²SCAN relaxed. They are from PBE0 with 1/ε∞ of exact exchange, in one snapshot of PET-MAD's zero-point and 300 K vibrations. The channel's edges are HSE06's at r²SCAN's lattice, with the valence edge raised as spin–orbit coupling raises r²SCAN's. The code is our DFT code, but for the channel's lattice and spin–orbit shift and the glass's ε∞, which are VASP's.", "check_against_measurements": {"summary": "This method failed its check, against internal photoemission from one group on 12 channels and photoemission from seven groups on silicon. Between channels, a change in the insulator's conduction edge over the channel's valence edge was 0.68 eV off (root mean square), where 0.5 was allowed and predicting no change gives 0.70. A change of insulator was 0.69 eV off for electrons, against 0.64, and 0.87 for holes, against 0.92. Without silica, both were about twice as far off as predicting no change. Against internal photoemission, the conduction edges of insulators other than silica lay 0.5 eV too low on silicon, on average, and 0.5 eV too high on germanium. Barriers for holes were 0.7 eV too high on average, and Al₂O₃'s and HfO₂'s on silicon 0.9 to 2.3 eV too high. Nine of the alloy channels weren't compared, SiGe among them. The channel's gap, which the barrier for electrons subtracts, is unchecked, as are the density, the permittivity and the bonds.", "properties": {}}, "caveats": ["The potential feels no long-range field, and it sets where the ions near the interface end up, and so the interface's dipole. Melting eight pairs again in r²SCAN moved their mean barriers by up to 0.7 eV, and the standard errors leave that out.", "A stack has a gap if r²SCAN gives it over 0.3 eV at its one k-point. The others are averaged in, and the mean is unsound if they are the majority.", "By our own rule, a cell is partly crystallised if its cations' strongest Bragg peak is over half a perfect crystal's. Glassy ones have 0.15 to 0.4 of it, and some lie between.", "The hybrid's gaps of these glasses can miss those of real films by about 2 eV either way. Silica's is 9.9 eV against a measured 8.9 (Afanas'ev and Stesmans, 2000)."], "this_stack": {"electron_barrier_ev": 2.648, "hole_barrier_ev": 3.669, "r2scan_gap_at_one_k_point_ev": 1.3}, "mean_of_all_stacks": {"electron_barrier_ev": 2.518, "hole_barrier_ev": 3.799, "percent_with_a_gap": 100.0}, "partly_crystallised": false, "strongest_bragg_peak_of_the_cations": 0.161, "mean_atom_of_the_channel_faces": {"bonds_to_insulator_anions": 2.375, "bonds_to_insulator_cations": 0.25, "bonds_along_the_face": 0.0, "share_with_under_four_bonds": 0.062}, "largest_force_left_ev_angstrom": 0.126, "quench_ps": 13.8, "structure_from_learned_potential": {"lattice_angstrom": [[11.782, 0.0, 0.0], [0.0, 11.782, 0.0], [0.0, 0.0, 36.338]], "sites_fractional": [["Ga", 0.0115, 0.0094, 0.3906], ["In", 0.2551, 0.2487, 0.4109], ["Ga", 0.05, 0.5173, 0.4028], ["In", 0.2448, 0.7664, 0.4115], ["Ga", 0.4772, 0.9901, 0.4047], ["In", 0.7594, 0.2696, 0.418], ["Ga", 0.4753, 0.5021, 0.3982], ["In", 0.7289, 0.6753, 0.4149], ["As", 0.1326, 0.3713, 0.3639], ["As", 0.3877, 0.1325, 0.364], ["As", 0.1205, 0.8666, 0.3594], ["As", 0.3749, 0.645, 0.3639], ["As", 0.6138, 0.3728, 0.3655], ["As", 0.872, 0.1399, 0.3651], ["As", 0.6181, 0.8578, 0.3739], ["As", 0.8973, 0.6262, 0.3669], ["Ga", 0.0002, 0.2547, 0.3246], ["In", 0.255, 0.005, 0.324], ["Ga", 0.9964, 0.749, 0.3225], ["In", 0.2547, 0.5055, 0.3235], ["Ga", 0.5042, 0.2505, 0.3238], ["In", 0.7426, 0.9941, 0.3277], ["Ga", 0.5049, 0.755, 0.3252], ["In", 0.7532, 0.5, 0.3257], ["As", 0.1151, 0.125, 0.2837], ["As", 0.385, 0.375, 0.2837], ["As", 0.1151, 0.625, 0.2837], ["As", 0.385, 0.875, 0.2837], ["As", 0.6151, 0.125, 0.2837], ["As", 0.885, 0.375, 0.2837], ["As", 0.6151, 0.625, 0.2837], ["As", 0.885, 0.875, 0.2837], ["Ga", 0.0, 0.0, 0.2432], ["In", 0.25, 0.25, 0.2432], ["Ga", 0.0, 0.5, 0.2432], ["In", 0.25, 0.75, 0.2432], ["Ga", 0.5, 0.0, 0.2432], ["In", 0.75, 0.25, 0.2432], ["Ga", 0.5, 0.5, 0.2432], ["In", 0.75, 0.75, 0.2432], ["As", 0.1151, 0.375, 0.2026], ["As", 0.385, 0.125, 0.2026], ["As", 0.1151, 0.875, 0.2026], ["As", 0.385, 0.625, 0.2026], ["As", 0.6151, 0.375, 0.2026], ["As", 0.885, 0.125, 0.2026], ["As", 0.6151, 0.875, 0.2026], ["As", 0.885, 0.625, 0.2026], ["Ga", 0.0, 0.25, 0.1621], ["In", 0.25, 0.0, 0.1621], ["Ga", 0.0, 0.75, 0.1621], ["In", 0.25, 0.5, 0.1621], ["Ga", 0.5, 0.25, 0.1621], ["In", 0.75, 0.0, 0.1621], ["Ga", 0.5, 0.75, 0.1621], ["In", 0.75, 0.5, 0.1621], ["As", 0.1151, 0.125, 0.1216], ["As", 0.385, 0.375, 0.1216], ["As", 0.1151, 0.625, 0.1216], ["As", 0.385, 0.875, 0.1216], ["As", 0.6151, 0.125, 0.1216], ["As", 0.885, 0.375, 0.1216], ["As", 0.6151, 0.625, 0.1216], ["As", 0.885, 0.875, 0.1216], ["Ga", 0.003, 0.0012, 0.0797], ["In", 0.2581, 0.2432, 0.0816], ["Ga", 0.9918, 0.5102, 0.0862], ["In", 0.2558, 0.7447, 0.0795], ["Ga", 0.499, 0.0, 0.0808], ["In", 0.7598, 0.2417, 0.08], ["Ga", 0.5038, 0.4938, 0.0821], ["In", 0.739, 0.7629, 0.0795], ["As", 0.1154, 0.3876, 0.0524], ["As", 0.3917, 0.1244, 0.038], ["As", 0.1297, 0.8843, 0.0386], ["As", 0.3783, 0.5957, 0.0405], ["As", 0.6187, 0.3678, 0.041], ["As", 0.8992, 0.1276, 0.0352], ["As", 0.596, 0.8765, 0.0367], ["As", 0.8938, 0.6374, 0.0445], ["Ga", 0.0086, 0.2974, 0.0051], ["In", 0.2556, 0.0104, 0.9931], ["Ga", 0.0375, 0.7319, 0.0049], ["In", 0.2309, 0.4723, 0.9976], ["Ga", 0.5363, 0.2241, 0.9981], ["In", 0.7358, 0.0134, 0.0013], ["Ga", 0.4724, 0.7166, 0.9969], ["In", 0.7635, 0.4985, 0.0104], ["Ga", 0.0992, 0.6293, 0.6744], ["O", 0.986, 0.0344, 0.8543], ["O", 0.1183, 0.1095, 0.4111], ["O", 0.8597, 0.7358, 0.7432], ["Si", 0.7831, 0.3313, 0.8811], ["Ga", 0.8383, 0.7781, 0.6854], ["O", 0.6185, 0.677, 0.9858], ["Ga", 0.6903, 0.103, 0.9196], ["Si", 0.7448, 0.4865, 0.6782], ["O", 0.4519, 0.8886, 0.5618], ["O", 0.9288, 0.7838, 0.8925], ["O", 0.4921, 0.2227, 0.7118], ["Si", 0.0177, 0.7163, 0.9227], ["O", 0.2709, 0.5332, 0.9364], ["Ga", 0.9862, 0.7495, 0.6253], ["O", 0.5508, 0.1578, 0.9056], ["Ga", 0.7738, 0.0296, 0.6534], ["O", 0.0795, 0.863, 0.6131], ["O", 0.8986, 0.3948, 0.8981], ["Ga", 0.7912, 0.8752, 0.9104], ["O", 0.4434, 0.3665, 0.8968], ["O", 0.8332, 0.7668, 0.6262], ["O", 0.8347, 0.0394, 0.512], ["O", 0.8617, 0.9434, 0.685], ["Si", 0.5277, 0.7484, 0.7726], ["Ga", 0.4454, 0.6029, 0.512], ["O", 0.3264, 0.184, 0.9114], ["Ga", 0.2664, 0.0264, 0.9139], ["O", 0.7335, 0.3635, 0.6973], ["O", 0.1935, 0.0317, 0.5723], ["O", 0.8367, 0.5965, 0.857], ["O", 0.7041, 0.1741, 0.4733], ["Ga", 0.1916, 0.2417, 0.9356], ["O", 0.7934, 0.8462, 0.5489], ["Si", 0.3896, 0.9191, 0.7248], ["Si", 0.8873, 0.9246, 0.53], ["O", 0.6806, 0.3748, 0.9065], ["O", 0.4544, 0.6752, 0.6739], ["Si", 0.5655, 0.1806, 0.467], ["Ga", 0.7938, 0.2281, 0.6943], ["Si", 0.4521, 0.2412, 0.9189], ["Si", 0.0357, 0.9179, 0.4675], ["O", 0.8194, 0.5628, 0.7068], ["O", 0.5966, 0.7546, 0.6048], ["O", 0.1586, 0.8584, 0.4564], ["O", 0.0526, 0.2965, 0.5342], ["Si", 0.1658, 0.0281, 0.7587], ["O", 0.9967, 0.5775, 0.9182], ["O", 0.2305, 0.6877, 0.6593], ["O", 0.5417, 0.0732, 0.4413], ["O", 0.2903, 0.9921, 0.7444], ["Si", 0.7719, 0.0959, 0.7686], ["Si", 0.8532, 0.5956, 0.7486], ["Si", 0.4651, 0.5835, 0.8298], ["Ga", 0.1728, 0.3402, 0.503], ["O", 0.3445, 0.8641, 0.6867], ["O", 0.5504, 0.6387, 0.7475], ["Ga", 0.9802, 0.5107, 0.8652], ["Ga", 0.0543, 0.1633, 0.454], ["Si", 0.2796, 0.5333, 0.4563], ["Si", 0.5709, 0.1132, 0.7164], ["O", 0.3554, 0.447, 0.4301], ["O", 0.5626, 0.5806, 0.9253], ["O", 0.3297, 0.9968, 0.5046], ["Ga", 0.6033, 0.445, 0.4651], ["O", 0.0692, 0.955, 0.7376], ["O", 0.7952, 0.5006, 0.6382], ["Ga", 0.8407, 0.078, 0.8524], ["O", 0.1749, 0.5909, 0.4312], ["O", 0.2002, 0.9897, 0.8721], ["O", 0.1716, 0.3539, 0.8999], ["Si", 0.3867, 0.3068, 0.7231], ["O", 0.6858, 0.784, 0.6846], ["O", 0.4168, 0.4349, 0.7117], ["O", 0.7103, 0.985, 0.6128], ["O", 0.7912, 0.1361, 0.8095], ["Ga", 0.3068, 0.4102, 0.7918], ["O", 0.9554, 0.4539, 0.4355], ["Ga", 0.7371, 0.514, 0.8247], ["O", 0.1421, 0.3238, 0.9751], ["Ga", 0.3099, 0.9192, 0.5465], ["O", 0.3062, 0.1436, 0.4554], ["Si", 0.9244, 0.3613, 0.5368], ["Si", 0.4681, 0.7709, 0.5839], ["O", 0.3456, 0.9572, 0.9489], ["O", 0.99, 0.3592, 0.6504], ["O", 0.9592, 0.8562, 0.4985], ["O", 0.1588, 0.6394, 0.9855], ["O", 0.9035, 0.3968, 0.9835], ["O", 0.1508, 0.0137, 0.8027], ["O", 0.428, 0.8247, 0.7542], ["Ga", 0.1345, 0.178, 0.5643], ["O", 0.1822, 0.8343, 0.549], ["O", 0.4432, 0.6658, 0.5566], ["O", 0.3575, 0.639, 0.472], ["O", 0.7563, 0.4029, 0.459], ["O", 0.3606, 0.2915, 0.7663], ["Ga", 0.7375, 0.8448, 0.5953], ["O", 0.7083, 0.7537, 0.9214], ["O", 0.1562, 0.7339, 0.9212], ["O", 0.425, 0.5028, 0.7978], ["Ga", 0.8952, 0.4765, 0.9404], ["O", 0.1437, 0.1601, 0.7493], ["O", 0.0536, 0.1884, 0.606], ["Si", 0.0034, 0.2256, 0.645], ["O", 0.6754, 0.1185, 0.6851], ["O", 0.1373, 0.2937, 0.4571], ["Si", 0.2446, 0.6662, 0.9488], ["Ga", 0.7864, 0.8201, 0.7789], ["Si", 0.1173, 0.0553, 0.8437], ["O", 0.0761, 0.1784, 0.6804], ["O", 0.4975, 0.9994, 0.7141], ["O", 0.9895, 0.7444, 0.678], ["Si", 0.664, 0.6476, 0.9443], ["O", 0.4488, 0.2816, 0.9617], ["O", 0.8132, 0.6188, 0.4618], ["O", 0.3576, 0.7287, 0.9626], ["O", 0.6371, 0.8268, 0.7795], ["O", 0.1577, 0.0962, 0.9488], ["Si", 0.9152, 0.7148, 0.8503], ["O", 0.5024, 0.1847, 0.5063], ["Si", 0.3449, 0.7536, 0.6601], ["O", 0.0413, 0.3931, 0.8417], ["Ga", 0.9337, 0.0024, 0.7247], ["Ga", 0.6035, 0.6976, 0.6548], ["O", 0.9669, 0.5294, 0.7605], ["O", 0.6183, 0.5457, 0.6749], ["Si", 0.1421, 0.2438, 0.714], ["O", 0.3524, 0.9116, 0.4248], ["O", 0.1368, 0.5549, 0.714], ["Ga", 0.5662, 0.4689, 0.8925], ["O", 0.8724, 0.1676, 0.6539], ["O", 0.7422, 0.9848, 0.8783], ["O", 0.4865, 0.7093, 0.8143], ["O", 0.2704, 0.2719, 0.7008], ["O", 0.5886, 0.5606, 0.4294], ["O", 0.5459, 0.4929, 0.5077], ["O", 0.2538, 0.2339, 0.5334], ["O", 0.3815, 0.7827, 0.6182], ["O", 0.858, 0.151, 0.7353], ["O", 0.241, 0.4733, 0.4949], ["Ga", 0.3114, 0.4599, 0.8894], ["O", 0.9187, 0.4598, 0.5057], ["O", 0.7605, 0.5736, 0.7805], ["Si", 0.0874, 0.4754, 0.7456], ["O", 0.9115, 0.4157, 0.5758], ["O", 0.8595, 0.802, 0.8232], ["O", 0.835, 0.2586, 0.5282], ["O", 0.7757, 0.9881, 0.946], ["O", 0.7961, 0.1939, 0.8886], ["O", 0.774, 0.3711, 0.8391], ["O", 0.906, 0.1973, 0.4615], ["O", 0.6519, 0.1476, 0.9745], ["O", 0.393, 0.5749, 0.8681], ["O", 0.2701, 0.3819, 0.8425], ["O", 0.6434, 0.1167, 0.755], ["O", 0.0321, 0.5953, 0.627], ["O", 0.0658, 0.35, 0.7276], ["O", 0.9678, 0.7641, 0.961], ["O", 0.0365, 0.6522, 0.8487], ["Ga", 0.355, 0.152, 0.5041], ["Ga", 0.2597, 0.9897, 0.4581], ["Si", 0.8225, 0.1649, 0.4958], ["O", 0.7711, 0.5602, 0.9552], ["Si", 0.1499, 0.3245, 0.8551], ["Si", 0.1048, 0.919, 0.574], ["O", 0.1723, 0.4684, 0.7794], ["O", 0.9552, 0.9428, 0.4328], ["O", 0.0915, 0.0394, 0.4837], ["O", 0.8259, 0.9668, 0.7634], ["Ga", 0.9361, 0.4715, 0.6207], ["O", 0.1421, 0.1919, 0.8477], ["Ga", 0.4953, 0.5611, 0.7096], ["O", 0.5926, 0.5315, 0.8454], ["O", 0.5568, 0.3035, 0.4463], ["O", 0.9845, 0.9683, 0.5589], ["Si", 0.8638, 0.4926, 0.4657]]}, "structure_after_r2scan": {"lattice_angstrom": [[11.782, 0.0, 0.0], [0.0, 11.782, 0.0], [0.0, 0.0, 36.338]], "sites_fractional": [["Ga", 0.0135, 0.0104, 0.3897], ["In", 0.2583, 0.25, 0.4115], ["Ga", 0.032, 0.5031, 0.4001], ["In", 0.2502, 0.7618, 0.4143], ["Ga", 0.4752, 0.9887, 0.4043], ["In", 0.7856, 0.2824, 0.4169], ["Ga", 0.4739, 0.4961, 0.3964], ["In", 0.722, 0.6712, 0.4143], ["As", 0.1276, 0.3626, 0.3632], ["As", 0.3869, 0.1326, 0.364], ["As", 0.1234, 0.8626, 0.3608], ["As", 0.372, 0.6416, 0.3638], ["As", 0.6175, 0.3667, 0.3671], ["As", 0.8724, 0.1394, 0.3641], ["As", 0.615, 0.854, 0.3738], ["As", 0.8925, 0.6279, 0.3662], ["Ga", 0.9989, 0.251, 0.3235], ["In", 0.2537, 0.0034, 0.3246], ["Ga", 0.9982, 0.7499, 0.3228], ["In", 0.2495, 0.501, 0.3242], ["Ga", 0.5045, 0.2497, 0.324], ["In", 0.741, 0.992, 0.3283], ["Ga", 0.5026, 0.7532, 0.3252], ["In", 0.7512, 0.4986, 0.3261], ["As", 0.1151, 0.125, 0.2837], ["As", 0.385, 0.375, 0.2837], ["As", 0.1151, 0.625, 0.2837], ["As", 0.385, 0.875, 0.2837], ["As", 0.6151, 0.125, 0.2837], ["As", 0.885, 0.375, 0.2837], ["As", 0.6151, 0.625, 0.2837], ["As", 0.885, 0.875, 0.2837], ["Ga", 0.0, 0.0, 0.2432], ["In", 0.25, 0.25, 0.2432], ["Ga", 0.0, 0.5, 0.2432], ["In", 0.25, 0.75, 0.2432], ["Ga", 0.5, 0.0, 0.2432], ["In", 0.75, 0.25, 0.2432], ["Ga", 0.5, 0.5, 0.2432], ["In", 0.75, 0.75, 0.2432], ["As", 0.1151, 0.375, 0.2026], ["As", 0.385, 0.125, 0.2026], ["As", 0.1151, 0.875, 0.2026], ["As", 0.385, 0.625, 0.2026], ["As", 0.6151, 0.375, 0.2026], ["As", 0.885, 0.125, 0.2026], ["As", 0.6151, 0.875, 0.2026], ["As", 0.885, 0.625, 0.2026], ["Ga", 0.0, 0.25, 0.1621], ["In", 0.25, 0.0, 0.1621], ["Ga", 0.0, 0.75, 0.1621], ["In", 0.25, 0.5, 0.1621], ["Ga", 0.5, 0.25, 0.1621], ["In", 0.75, 0.0, 0.1621], ["Ga", 0.5, 0.75, 0.1621], ["In", 0.75, 0.5, 0.1621], ["As", 0.1151, 0.125, 0.1216], ["As", 0.385, 0.375, 0.1216], ["As", 0.1151, 0.625, 0.1216], ["As", 0.385, 0.875, 0.1216], ["As", 0.6151, 0.125, 0.1216], ["As", 0.885, 0.375, 0.1216], ["As", 0.6151, 0.625, 0.1216], ["As", 0.885, 0.875, 0.1216], ["Ga", 0.0015, 0.0016, 0.0793], ["In", 0.2575, 0.2436, 0.0813], ["Ga", 0.991, 0.5112, 0.0855], ["In", 0.2533, 0.7465, 0.0792], ["Ga", 0.4994, 0.0002, 0.0801], ["In", 0.7574, 0.2437, 0.0796], ["Ga", 0.5019, 0.4954, 0.0813], ["In", 0.7378, 0.7641, 0.0792], ["As", 0.1134, 0.3869, 0.0518], ["As", 0.3891, 0.1238, 0.037], ["As", 0.1252, 0.8818, 0.0373], ["As", 0.3733, 0.5961, 0.0393], ["As", 0.614, 0.3671, 0.0396], ["As", 0.8975, 0.129, 0.0343], ["As", 0.5951, 0.8763, 0.0358], ["As", 0.8912, 0.6372, 0.0431], ["Ga", 0.0049, 0.2983, 0.0042], ["In", 0.2515, 0.0083, 0.9923], ["Ga", 0.0321, 0.7302, 0.0025], ["In", 0.2256, 0.4706, 0.9963], ["Ga", 0.5318, 0.2235, 0.9962], ["In", 0.7333, 0.0148, 0.9999], ["Ga", 0.463, 0.7133, 0.9935], ["In", 0.7613, 0.4963, 0.0097], ["Ga", 0.0824, 0.6215, 0.6722], ["O", 0.9747, 0.0343, 0.8519], ["O", 0.1186, 0.1116, 0.4108], ["O", 0.8412, 0.7305, 0.7402], ["Si", 0.7712, 0.3283, 0.8795], ["Ga", 0.8213, 0.7713, 0.684], ["O", 0.6104, 0.6829, 0.9825], ["Ga", 0.6804, 0.1001, 0.9186], ["Si", 0.7301, 0.4789, 0.6755], ["O", 0.4395, 0.889, 0.5632], ["O", 0.9213, 0.7794, 0.8896], ["O", 0.4726, 0.2148, 0.709], ["Si", 0.0089, 0.7135, 0.9203], ["O", 0.2598, 0.528, 0.9328], ["Ga", 0.97, 0.7419, 0.6235], ["O", 0.5406, 0.1525, 0.9042], ["Ga", 0.7562, 0.0205, 0.652], ["O", 0.0617, 0.8563, 0.6111], ["O", 0.8861, 0.3922, 0.8966], ["Ga", 0.7807, 0.8713, 0.9084], ["O", 0.4314, 0.3611, 0.8949], ["O", 0.8173, 0.7576, 0.6231], ["O", 0.8251, 0.0361, 0.5088], ["O", 0.846, 0.9359, 0.6833], ["Si", 0.5135, 0.7407, 0.77], ["Ga", 0.4107, 0.5964, 0.5082], ["O", 0.3165, 0.1792, 0.9102], ["Ga", 0.2562, 0.022, 0.913], ["O", 0.7176, 0.3555, 0.6941], ["O", 0.1834, 0.0262, 0.5727], ["O", 0.8264, 0.592, 0.8542], ["O", 0.7014, 0.1796, 0.4707], ["Ga", 0.1818, 0.2367, 0.9345], ["O", 0.7826, 0.8446, 0.5466], ["Si", 0.3759, 0.912, 0.7226], ["Si", 0.8775, 0.9225, 0.5279], ["O", 0.6672, 0.3713, 0.9041], ["O", 0.4382, 0.6662, 0.6715], ["Si", 0.5624, 0.18, 0.4656], ["Ga", 0.7784, 0.2203, 0.6921], ["Si", 0.4422, 0.2367, 0.9175], ["Si", 0.0317, 0.9156, 0.4664], ["O", 0.8042, 0.5557, 0.7041], ["O", 0.5797, 0.7444, 0.6014], ["O", 0.1552, 0.8554, 0.4564], ["O", 0.054, 0.2958, 0.5347], ["Si", 0.1506, 0.0175, 0.7574], ["O", 0.9859, 0.575, 0.9159], ["O", 0.2115, 0.6897, 0.66], ["O", 0.5398, 0.071, 0.4405], ["O", 0.2735, 0.9816, 0.7414], ["Si", 0.7569, 0.0917, 0.7668], ["Si", 0.8387, 0.59, 0.7459], ["Si", 0.4549, 0.5765, 0.8276], ["Ga", 0.1777, 0.3364, 0.5042], ["O", 0.3375, 0.8614, 0.6831], ["O", 0.5378, 0.6316, 0.7446], ["Ga", 0.9697, 0.5057, 0.8637], ["Ga", 0.0557, 0.1642, 0.4539], ["Si", 0.2641, 0.5231, 0.4522], ["Si", 0.555, 0.1084, 0.7148], ["O", 0.3431, 0.4397, 0.4259], ["O", 0.5537, 0.5765, 0.924], ["O", 0.3247, 0.9916, 0.505], ["Ga", 0.5874, 0.4398, 0.4652], ["O", 0.0514, 0.946, 0.7368], ["O", 0.7803, 0.4919, 0.6353], ["Ga", 0.8287, 0.0758, 0.8509], ["O", 0.1508, 0.5682, 0.4302], ["O", 0.1878, 0.9874, 0.8712], ["O", 0.1584, 0.3445, 0.8978], ["Si", 0.3692, 0.3006, 0.7212], ["O", 0.6693, 0.7788, 0.6805], ["O", 0.4012, 0.4276, 0.7088], ["O", 0.6952, 0.9761, 0.6108], ["O", 0.7782, 0.1313, 0.8075], ["Ga", 0.2936, 0.4057, 0.7902], ["O", 0.9182, 0.4288, 0.4273], ["Ga", 0.727, 0.5083, 0.8229], ["O", 0.1369, 0.3216, 0.9736], ["Ga", 0.2977, 0.9176, 0.5472], ["O", 0.3025, 0.1429, 0.4565], ["Si", 0.9254, 0.3588, 0.5341], ["Si", 0.4506, 0.7649, 0.5815], ["O", 0.3381, 0.9536, 0.9476], ["O", 0.9723, 0.3508, 0.6476], ["O", 0.9513, 0.8548, 0.4967], ["O", 0.1505, 0.6347, 0.9826], ["O", 0.8988, 0.3959, 0.9821], ["O", 0.1402, 0.0031, 0.8014], ["O", 0.4126, 0.8146, 0.7511], ["Ga", 0.1302, 0.1743, 0.5647], ["O", 0.1696, 0.8322, 0.5474], ["O", 0.4164, 0.6704, 0.5511], ["O", 0.3357, 0.6393, 0.4643], ["O", 0.7408, 0.4013, 0.4628], ["O", 0.3459, 0.2859, 0.7645], ["Ga", 0.7225, 0.8367, 0.5927], ["O", 0.7025, 0.7452, 0.9168], ["O", 0.1473, 0.7293, 0.918], ["O", 0.4143, 0.4953, 0.7956], ["Ga", 0.8865, 0.4742, 0.9389], ["O", 0.1287, 0.1493, 0.7479], ["O", 0.0408, 0.1803, 0.6048], ["Si", 0.9873, 0.2169, 0.6436], ["O", 0.6583, 0.112, 0.683], ["O", 0.135, 0.2974, 0.4578], ["Si", 0.2347, 0.6606, 0.9457], ["Ga", 0.772, 0.814, 0.7774], ["Si", 0.1069, 0.0507, 0.8419], ["O", 0.0583, 0.1714, 0.6794], ["O", 0.4846, 0.9929, 0.7138], ["O", 0.9716, 0.7351, 0.676], ["Si", 0.656, 0.6448, 0.9421], ["O", 0.4407, 0.2783, 0.9601], ["O", 0.8192, 0.6139, 0.4587], ["O", 0.3489, 0.7217, 0.9589], ["O", 0.6226, 0.8195, 0.7766], ["O", 0.1488, 0.091, 0.948], ["Si", 0.9063, 0.7095, 0.8479], ["O", 0.5046, 0.176, 0.5061], ["Si", 0.33, 0.7473, 0.6583], ["O", 0.0274, 0.3865, 0.8398], ["Ga", 0.9174, 0.9954, 0.7233], ["Ga", 0.5868, 0.6892, 0.652], ["O", 0.9563, 0.5296, 0.7566], ["O", 0.6036, 0.5381, 0.6721], ["Si", 0.1238, 0.2353, 0.7135], ["O", 0.3498, 0.9122, 0.4248], ["O", 0.1228, 0.5313, 0.7077], ["Ga", 0.5525, 0.4661, 0.8907], ["O", 0.8563, 0.1585, 0.6517], ["O", 0.732, 0.9803, 0.8761], ["O", 0.4722, 0.7023, 0.8114], ["O", 0.2508, 0.2673, 0.6997], ["O", 0.5827, 0.5568, 0.4288], ["O", 0.5204, 0.4961, 0.5051], ["O", 0.2529, 0.2267, 0.5339], ["O", 0.3628, 0.7675, 0.6155], ["O", 0.8428, 0.1445, 0.7329], ["O", 0.2501, 0.4694, 0.4942], ["Ga", 0.2993, 0.4535, 0.8872], ["O", 0.9283, 0.4487, 0.4998], ["O", 0.748, 0.5649, 0.778], ["Si", 0.0731, 0.4668, 0.7427], ["O", 0.9042, 0.4241, 0.5709], ["O", 0.8503, 0.7958, 0.8202], ["O", 0.8372, 0.2549, 0.5261], ["O", 0.7646, 0.9827, 0.9443], ["O", 0.7851, 0.1908, 0.8871], ["O", 0.7644, 0.3655, 0.8371], ["O", 0.9045, 0.1941, 0.4596], ["O", 0.6486, 0.148, 0.9725], ["O", 0.3843, 0.5669, 0.8659], ["O", 0.255, 0.38, 0.8405], ["O", 0.629, 0.1168, 0.753], ["O", 0.0185, 0.5884, 0.6244], ["O", 0.0448, 0.3382, 0.7282], ["O", 0.9615, 0.763, 0.9586], ["O", 0.0264, 0.6451, 0.8456], ["Ga", 0.3572, 0.1454, 0.5049], ["Ga", 0.2556, 0.9887, 0.4584], ["Si", 0.8176, 0.1629, 0.4936], ["O", 0.7625, 0.5576, 0.954], ["Si", 0.1366, 0.3183, 0.8532], ["Si", 0.0917, 0.915, 0.5728], ["O", 0.162, 0.466, 0.7755], ["O", 0.9549, 0.9408, 0.431], ["O", 0.0883, 0.0371, 0.4826], ["O", 0.8071, 0.9614, 0.761], ["Ga", 0.9218, 0.4649, 0.618], ["O", 0.1348, 0.1872, 0.843], ["Ga", 0.4814, 0.553, 0.7072], ["O", 0.5823, 0.5267, 0.8431], ["O", 0.5361, 0.3025, 0.4467], ["O", 0.9743, 0.9679, 0.5566], ["Si", 0.8533, 0.4837, 0.4638]]}, "definitions": "The barrier for holes is the channel's valence edge less the insulator's, and that for electrons is the insulator's conduction edge less the channel's. By our own rule, the glass's valence edge passes over one filled level for every 20 anions, which in oxides usually puts it 0.2 to 0.7 eV under the highest, and with nitrogen can put it further. Its conduction edge passes over up to as many empty levels that are spread over fewer than ten atoms.", "run_times": ["r²SCAN and HSE06 on the channel's crystal in our DFT code (8 atoms): 279 s on 16 vCPUs (AMD EPYC).", "melt, quench and vibrations of the glass with PET-MAD, 6 runs (121 atoms): 2,472 to 2,570 s each on 4 vCPUs (AMD EPYC).", "r²SCAN relaxation of the glass in our DFT code, 6 runs (121 atoms): 271 to 536 s each on 16 vCPUs (AMD EPYC, Intel Xeon).", "levels of the glass in our DFT code, once with HSE06 and twice with dielectric-dependent PBE0, 6 runs (121 atoms): 306 to 722 s each on 16 vCPUs (AMD EPYC).", "melt and quench of the insulator on the channel with PET-MAD, 10 runs (265 atoms): 557 to 1,673 s each on 16 vCPUs (AMD EPYC, Intel Xeon).", "r²SCAN relaxation of the stack in our DFT code, 10 runs (265 atoms): 270 to 821 s each on 16 vCPUs (AMD EPYC, Intel Xeon)."]}